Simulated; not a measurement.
{"material": "A free film of polar orthorhombic (Pca2₁) Hf0.5Zr0.5O2 with (001) faces, 6 layers of cations thick, in a 1×2 cell, at its crystal's own lattice, with 2 × (OH⁻ added on the polarisation's positive face and H⁺ added on its negative one) in the cell, doped with 1 × (1 La for Hf and 1 interstitial H) in the cell", "series": ["A free film of a compound in the phase polar orthorhombic (Pca2₁) with (001) faces, 6 layers of cations thick, in a 1×2 cell, at its crystal's own lattice, with 2 × (OH⁻ added on the polarisation's positive face and H⁺ added on its negative one) in the cell, doped with 1 × (1 La for the host's cation and 1 interstitial H) in the cell. What changes is the compound.", "A free film of Hf0.5Zr0.5O2, 6 layers of cations thick, with 4 in each, at its crystal's own lattice, doped with 1 × (1 La for Hf and 1 interstitial H) in the cell. What changes is the phase and its face.", "A free film of polar orthorhombic (Pca2₁) Hf0.5Zr0.5O2 with (001) faces, 6 layers of cations thick, in a 1×2 cell, at its crystal's own lattice, with 2 × (OH⁻ added on the polarisation's positive face and H⁺ added on its negative one) in the cell, doped with 1 × (a dopant's neutral group) in the cell. What changes is the dopant."], "method": "Plane-wave PAW DFT in VASP 6.6.1, with static nuclei and a 600 eV cutoff, on a neutral periodic film of Zr12Hf11LaO50H5 with 14 Å of vacuum and a dipole correction. It was cut from the crystal's r²SCAN+rVV10 structure (indexed on a cell of 5.249, 5.038 and 5.061 Å at 90.0°, 90.0° and 90.0°), with a face of 5.038 × 10.498 Å at 90.0°. Hf and Zr fill alternate planes, which cross the film. Energies are on a 2×1 k-mesh that is shifted off Γ. Levels are on a 2×1 one with Γ, which can miss a band's edge, and so are HSE06's energies, as differences from r²SCAN+rVV10's. One-shot HSE06 is HSE06's energy and levels on r²SCAN+rVV10's orbitals, without self-consistency. There is no vibrational energy, substrate or electrode. The cell has 24 cation sites, 4 in each layer, so the dopants aren't dilute. At each depth the learned potential PET-MAD, with an electrostatic term of ours, searched their sites and surroundings, from the undoped film's r²SCAN+rVV10 structure. The dopants stay in the named layers of cations, or for an anion beside them, and anything that only balances their charge may lie about a layer further. The middle is only 2 layers under a face's, so it isn't the bulk. It is both central layers, which dopants may share, so the sign of the vacuum's step there can depend on which the search took. The faces' water and hydroxyls start as in the undoped film. Their protons may move, and their O may be replaced or taken, but they weren't otherwise searched again. A vacancy is the undoped film's site that ends empty, so one at an adsorbed water's or hydroxyl's place means that this has filled the vacancy in the lattice. A dopant may also take a Zr's place, and that Zr then takes a nearby Hf's in its layer. r²SCAN+rVV10 relaxed the lowest few, with every atom free and steps from PET-MAD, and the other functionals' values are single points on the lowest that keeps the phase, or failing that the lowest. For the solution energy the undoped film takes up 1 cation of hexagonal La2O3 and 0.5 H2O and gives off 1 cation of monoclinic HfO2, with molecules as free ones at 0 K. By our own mark, a doped film keeps its phase if the bonds of the half of its cations that lie furthest from the dopants are, as vectors, within 0.16 Å of the undoped film's on average.", "known_errors": ["r²SCAN+rVV10's segregation energies, against 4 estimated from annealed surfaces (Y in ZrO2 and Al2O3, Ca in MgO and Mg in Al2O3): 143% off on average (our mark is 50%), and 3 are too large in size; 4 of 4 have the right sign. This missed our marks. Their trends across dopants, and the solution energies, are unchecked.", "The crystals' ionisation energies in HSE06, one-shot or self-consistent, against 9 from photoemission on oxides and GaN: 7% off on average (our mark is 10%), and 3 are too large in size; the changes between them are 71% off (mark 50%), and 24 of 27 go the right way. This missed our marks.", "A search with twice the effort, from another seed, found a lower form, by over 0.05 eV a cell, in 3 of 35 of the dopants' depths that keep their phase. The largest gain was 1.05 eV a cell, or 70% of their mean solution energy.", "With hydrogen on the faces, the levels depend on which of several nearly tied arrangements is lowest. In 33 of our first 94 watered films with several forms, those within 0.1 eV of each other differed by over 0.5 eV in the vacuum's step, and by up to 1.9 eV, or 30% of an ionisation energy.", "In PBEsol, Quantum ESPRESSO's energies for each area differ from VASP's by 1.1% on average, in 82 of our bare films.", "On average over the 306 of our bare Hf0.5Zr0.5O2 films that had both, one-shot HSE06 differs from self-consistent HSE06 by 0.2% in the energy for each area, +0.05 eV (+0.6%) in the ionisation energy and +0.13 eV (+2.4%) in the gap.", "A dopant's own empty level may be further off. One-shot gaps are wider than self-consistent ones by 10% in TiO2, 32% in CeO2, and within 5% of them in our other compounds that had both.", "A doped film often has several nearly tied forms, and which is lowest can change the vacuum's step by 1 eV, or as much as its whole size."], "doubts": ["Some of these results are doubtful; see the notes after them."], "thickness_at_the_crystal's_density_nm": 1.52, "the_polarisation's_positive_face": "bottom", "segregation_energy_eV_per_La": {"about": "The film's energy with the dopants there, over that with them in its middle.", "in the top layer": {"r²SCAN+rVV10": -2.339, "r²SCAN": -2.253, "PBEsol": -1.919, "LDA": -1.98, "one-shot HSE06": -2.257, "methods_agree_on_the_sign": "yes"}, "in the bottom layer": {"r²SCAN+rVV10": -1.992, "r²SCAN": -1.956, "PBEsol": -1.58, "LDA": -1.516, "one-shot HSE06": -1.897, "methods_agree_on_the_sign": "yes"}}, "about_the_edges": "Against the vacuum beside each face. The film's own edges are its last filled and first empty levels, wherever in the film they lie.", "the_undoped_film's_own_edges_eV": {"r²SCAN+rVV10": {"top": {"ionisation_energy": 5.89, "electron_affinity": 1.69}, "bottom": {"ionisation_energy": 6.86, "electron_affinity": 2.65}, "gap": 4.21}, "one-shot HSE06": {"top": {"ionisation_energy": 6.64, "electron_affinity": 1.31}, "bottom": {"ionisation_energy": 7.61, "electron_affinity": 2.27}, "gap": 5.33}}, "about_the_sites": "Coordinations are Hoppe's effective ones, with their weighted bond lengths, and charges are Bader's.", "with_the_dopants": {"in the top layer": {"search": "PET-MAD relaxed 863 starts, of which 0 left the phase, and r²SCAN+rVV10 relaxed 4. Of PET-MAD's starts, 5 came from the forms that like dopants or hosts take. The others ended +0.05, +0.15 and +0.16 eV from this one.", "r²SCAN+rVV10_change_in_the_bonds_far_from_them_A": 0.01, "that_change_in_each_layer_from_the_top_A": [0.3, 0.17, 0.05, 0.02, 0.01, 0.0], "solution_energy_eV_per_La": {"r²SCAN+rVV10": -2.302, "r²SCAN": -2.169, "PBEsol": -2.08, "LDA": -2.459, "one-shot HSE06": -2.122, "methods_agree_on_the_sign": "yes"}, "change_from_the_undoped_film_in_the_top's_vacuum_over_the_bottom's_eV": {"r²SCAN+rVV10": -0.5, "r²SCAN": -0.5, "PBEsol": -0.48, "LDA": -0.49}, "the_film's_own_edges_eV": {"r²SCAN+rVV10": {"top": {"ionisation_energy": 5.37, "electron_affinity": 1.16}, "bottom": {"ionisation_energy": 6.83, "electron_affinity": 2.63}, "gap": 4.2}, "one-shot HSE06": {"top": {"ionisation_energy": 6.12, "electron_affinity": 0.88}, "bottom": {"ionisation_energy": 7.59, "electron_affinity": 2.35}, "gap": 5.24}}, "r²SCAN+rVV10_sites": [{"what": "La", "depth_under_the_top_layer_A": -0.33, "coordination": 5.0, "bond_A": 2.378, "bader_charge_e": 2.19}, {"what": "H", "depth_under_the_top_layer_A": -2.33, "distances_to_those_before_A": [3.43]}]}, "in the middle": {"search": "PET-MAD relaxed 736 starts, of which 32 left the phase, and r²SCAN+rVV10 relaxed 5. Of PET-MAD's starts, 8 came from the forms that like dopants or hosts take. The others ended +0.00, +0.15, +0.26 and +0.30 eV from this one.", "r²SCAN+rVV10_change_in_the_bonds_far_from_them_A": 0.14, "that_change_in_each_layer_from_the_top_A": [0.62, 0.56, 0.29, 0.08, 0.02, 0.02], "solution_energy_eV_per_La": {"r²SCAN+rVV10": 0.038, "r²SCAN": 0.084, "PBEsol": -0.162, "LDA": -0.479, "one-shot HSE06": 0.135, "methods_agree_on_the_sign": "no"}, "change_from_the_undoped_film_in_the_top's_vacuum_over_the_bottom's_eV": {"r²SCAN+rVV10": 0.99, "r²SCAN": 0.99, "PBEsol": 0.97, "LDA": 0.99}, "the_film's_own_edges_eV": {"r²SCAN+rVV10": {"top": {"ionisation_energy": 6.87, "electron_affinity": 2.86}, "bottom": {"ionisation_energy": 6.84, "electron_affinity": 2.82}, "gap": 4.02}, "one-shot HSE06": {"top": {"ionisation_energy": 7.62, "electron_affinity": 2.37}, "bottom": {"ionisation_energy": 7.59, "electron_affinity": 2.33}, "gap": 5.26}}, "r²SCAN+rVV10_sites": [{"what": "La", "depth_under_the_top_layer_A": 5.06, "coordination": 6.1, "bond_A": 2.382, "bader_charge_e": 2.16}, {"what": "H", "depth_under_the_top_layer_A": 3.25, "distances_to_those_before_A": [3.19]}]}, "in the bottom layer": {"search": "PET-MAD relaxed 957 starts, of which 0 left the phase, and r²SCAN+rVV10 relaxed 5. Of PET-MAD's starts, 2 came from the forms that like dopants or hosts take. The others ended +0.07, +0.07, +0.07 and +0.17 eV from this one.", "r²SCAN+rVV10_change_in_the_bonds_far_from_them_A": 0.01, "that_change_in_each_layer_from_the_top_A": [0.0, 0.01, 0.02, 0.05, 0.14, 0.32], "solution_energy_eV_per_La": {"r²SCAN+rVV10": -1.954, "r²SCAN": -1.872, "PBEsol": -1.742, "LDA": -1.996, "one-shot HSE06": -1.762, "methods_agree_on_the_sign": "yes"}, "change_from_the_undoped_film_in_the_top's_vacuum_over_the_bottom's_eV": {"r²SCAN+rVV10": 0.54, "r²SCAN": 0.54, "PBEsol": 0.54, "LDA": 0.56}, "the_film's_own_edges_eV": {"r²SCAN+rVV10": {"top": {"ionisation_energy": 5.73, "electron_affinity": 1.68}, "bottom": {"ionisation_energy": 6.15, "electron_affinity": 2.11}, "gap": 4.05}, "one-shot HSE06": {"top": {"ionisation_energy": 6.47, "electron_affinity": 1.31}, "bottom": {"ionisation_energy": 6.9, "electron_affinity": 1.74}, "gap": 5.15}}, "r²SCAN+rVV10_sites": [{"what": "La", "depth_under_the_top_layer_A": 12.91, "coordination": 6.0, "bond_A": 2.477, "bader_charge_e": 2.2}, {"what": "H", "depth_under_the_top_layer_A": 14.82, "distances_to_those_before_A": [4.7]}]}}, "r²SCAN+rVV10_structure_with_the_dopants_in_the_top_layer": {"cell_A": [[5.038, 0.0, 0.0], [-0.003, 10.498, 0.0], [0.0, 0.0, 30.6]], "fractional_positions": {"H": "0.7649 0.3992 0.7720; 0.5180 0.0635 0.7665; 0.4972 0.6332 0.7637; 0.6814 0.4579 0.2407; 0.2939 0.1810 0.2280", "O": "0.5881 0.1274 0.7469; 0.8533 0.4101 0.7445; 0.4475 0.6061 0.7348; 0.5085 0.8776 0.7335; 0.9288 0.6870 0.6774; 0.0689 0.9298 0.6747; 0.9121 0.1761 0.6743; 0.0755 0.4415 0.6687; 0.5530 0.3754 0.6570; 0.4498 0.1106 0.6556; 0.4641 0.6215 0.6520; 0.5411 0.8673 0.6501; 0.0755 0.3135 0.5911; 0.0825 0.8153 0.5906; 0.9254 0.0637 0.5904; 0.9314 0.5657 0.5903; 0.4598 0.1308 0.5724; 0.5462 0.3818 0.5723; 0.4634 0.6311 0.5698; 0.5431 0.8828 0.5697; 0.0797 0.4380 0.5096; 0.9226 0.1855 0.5091; 0.9239 0.6851 0.5086; 0.0754 0.9358 0.5078; 0.5445 0.3688 0.4895; 0.4573 0.1161 0.4891; 0.4631 0.6179 0.4874; 0.5461 0.8696 0.4870; 0.0833 0.3128 0.4304; 0.0958 0.8092 0.4274; 0.9231 0.0608 0.4269; 0.9212 0.5607 0.4265; 0.5378 0.3830 0.4074; 0.4547 0.1273 0.4069; 0.4601 0.6301 0.4038; 0.5547 0.8812 0.4030; 0.8908 0.2005 0.3525; 0.0845 0.9370 0.3494; 0.9258 0.6884 0.3478; 0.0731 0.4430 0.3476; 0.4282 0.1258 0.3259; 0.5289 0.3698 0.3255; 0.5450 0.8765 0.3177; 0.4648 0.6196 0.3169; 0.8661 0.0572 0.2825; 0.0535 0.3067 0.2703; 0.1174 0.8221 0.2656; 0.9265 0.5721 0.2625; 0.5290 0.3997 0.2422; 0.4173 0.1203 0.2405", "La": "0.2481 0.2693 0.7068", "Zr": "0.7103 0.0038 0.6935; 0.3001 0.7676 0.6928; 0.7348 0.2325 0.6151; 0.7398 0.7340 0.6095; 0.2680 0.2652 0.5302; 0.2715 0.7666 0.5280; 0.7326 0.2305 0.4474; 0.7439 0.7341 0.4462; 0.2541 0.2660 0.3680; 0.2932 0.7693 0.3630; 0.8013 0.7357 0.2885; 0.6990 0.2341 0.2828", "Hf": "0.7450 0.5201 0.6908; 0.2721 0.4815 0.6117; 0.2661 0.9858 0.6116; 0.7312 0.5149 0.5296; 0.7333 0.0170 0.5294; 0.2657 0.4844 0.4486; 0.2703 0.9819 0.4464; 0.7153 0.5126 0.3653; 0.7309 0.0235 0.3624; 0.2297 0.9955 0.2864; 0.2320 0.4692 0.2852"}}, "notes_on_the_results": {"doubts": ["With the host's own atoms put back, the film with the dopants in the top layer relaxes in PET-MAD to 0.74 eV over the undoped film, so its values probably include a lasting rearrangement of the host or its protons.", "With the host's own atoms put back, the film with the dopants in the middle relaxes in PET-MAD to 0.39 eV over the undoped film, so its values probably include a lasting rearrangement of the host or its protons.", "With the dopants in the middle, the bonds of a face's layer change by 0.62 Å, though the film passes our mark, so the values that count from it include that rearrangement."]}, "run_times": ["a crystal's r²SCAN+rVV10 relaxation in VASP, with steps from PET-MAD, 2 runs (12 atoms): 219 to 473 s each on 16 vCPUs (AMD EPYC).", "a search of the faces with the learned potential PET-MAD, 4 runs (36 to 78 atoms): 232 to 714 s each on 16 vCPUs (AMD EPYC).", "a film's r²SCAN+rVV10 relaxation in VASP, with steps from PET-MAD, 22 runs (78 to 79 atoms): 724 to 2,506 s each on 16 vCPUs (AMD EPYC, Intel Xeon).", "a search of the dopants' sites with the learned potential PET-MAD, 16 runs (79 atoms): 238 to 702 s each on 32 vCPUs (AMD EPYC, Intel Xeon).", "a search of the dopants' sites with the learned potential PET-MAD, 6 runs (79 atoms): 29 to 154 s each on 8 vCPUs (AMD EPYC, Intel Xeon).", "a film's single points in VASP, in r²SCAN+rVV10, r²SCAN, PBEsol and the LDA, with Bader's charges by critic2, 4 runs (78 to 79 atoms): 1,823 to 2,696 s each on 16 vCPUs (AMD EPYC, Intel Xeon).", "a film's r²SCAN+rVV10 single point in VASP, as a triplet, 4 runs (78 to 79 atoms): 3,721 to 7,781 s each on 16 vCPUs (AMD EPYC, Intel Xeon).", "a film's one-shot HSE06 single point in VASP, after one in r²SCAN+rVV10, 4 runs (78 to 79 atoms): 653 to 1,120 s each on 32 vCPUs (AMD EPYC, Intel Xeon).", "a crystal's single points in VASP, in r²SCAN+rVV10, r²SCAN, PBEsol and the LDA, with Bader's charges by critic2, 2 runs (5 to 24 atoms): 186 to 470 s each on 8 vCPUs (AMD EPYC).", "a crystal's one-shot HSE06 single point in VASP, after one in r²SCAN+rVV10 (24 atoms): 182 s on 16 vCPUs (AMD EPYC).", "a crystal's r²SCAN+rVV10 relaxation in VASP, with steps from PET-MAD (5 atoms): 461 s on 8 vCPUs (AMD EPYC).", "a crystal's one-shot HSE06 single point in VASP, after one in r²SCAN+rVV10, 2 runs (5 to 12 atoms): 135 to 155 s each on 8 vCPUs (AMD EPYC).", "a crystal's single points in VASP, in r²SCAN+rVV10, r²SCAN, PBEsol and the LDA, with Bader's charges by critic2 (12 atoms): 176 s on 16 vCPUs (AMD EPYC).", "a molecule's r²SCAN+rVV10 relaxation in VASP, and its single points in the other functionals (3 atoms): 457 s on 16 vCPUs (AMD EPYC)."]}